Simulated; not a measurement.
{"formula": "SrCrC", "space_group": "P4/nmm", "property": "relaxed structure and formation energy", "method": {"name": "r²SCAN+rVV10", "program": "dft", "known_error": "On layered crystals in our tests, it missed measured formation enthalpies by 0.08 eV per atom and volumes by 1.9% on average. Its competing phases and elements may have used any of our builds. Put on one zero, their energies agreed within 0.13 meV per atom in nine of ten, but about one magnetic run in fifty ended in another state."}, "notes": ["A learned potential took the relaxation's first steps, and DFT finished it. No distortion of lower symmetry was looked for, except any that an order of spins or orbitals brings, so the crystal may be unstable against one.", "The hull is built from a list of measured and predicted phases of these elements, in the same method. Most of those were relaxed by a learned potential and then loosely by DFT, which in a few left the potential's cell as it was.", "In our tests the cohesive energies of 22 transition metals missed by 0.4 eV per atom on average, and a compound carries its elements' errors in proportion.", "The states at the Fermi level are averaged over about 0.1 eV.", "Our list of phases has no other structure of this formula, so none was compared.", "r²SCAN puts the magnetic metals Cr, Fe and Co too low in energy beside many of their compounds, so one that has been made can seem unstable, most of all where that element is among its competing phases. In our tests, the formation energies of CoSb, Co₂P, Zr₂Co, HfCo₂, FeGe, FeSi and Cr₃Si lay about 0.1 to 0.2 eV per atom above measured ones, but those of Pt's alloys with Cr or Fe (CrPt₃, FePt, FePt₃ and Fe₃Pt) lay about as far below.", "r²SCAN+rVV10 can give a metal moments that are too large, or that the real one lacks, and can choose the wrong order."], "caution": "Some of these results are doubtful; see the notes after them.", "structure": {"origin_choice": 2, "cell": {"a": 3.664, "c": 8.831}, "sites": [["Sr", "2c", 0.25, 0.25, 0.2975], ["Cr", "2a", 0.75, 0.25, 0], ["C", "2c", 0.25, 0.25, 0.9047]], "relaxed_in": "r²SCAN+rVV10", "before_relaxation": {"source": "a calculated one from the Alexandria database", "space_group": "P4/nmm", "origin_choice": 2, "cell": {"a": 3.61, "c": 8.959}, "sites": [["Sr", "2c", 0.25, 0.25, 0.2992], ["Cr", "2a", 0.75, 0.25, 0], ["C", "2c", 0.25, 0.25, 0.9049]]}}, "values": {"formation_energy_eV_per_atom": 0.028, "energy_above_hull_meV_per_atom": 135, "cohesive_energy_eV_per_atom": 4.44, "band_gap_eV": 0.0, "states_at_fermi_level_per_eV_per_atom": 0.39, "unenhanced_sommerfeld_coefficient_mJ_per_K2_per_mol_of_atoms": 0.93, "density_g_per_cm3": 4.25, "volume_Å3_per_atom": 19.76, "magnetic_order": "antiferromagnetic", "kind_of_order_is_decided_in_this_method": true, "net_moment_μB_per_formula_unit": 0.0, "dimensions_of_bonding": 2, "is_polar": false, "nearest_neighbours_Å": {"Cr–C": 2.02, "Sr–C": 3.15}, "neighbours": {"Sr": "4 C at 3.15 Å and 4 Cr at 3.20 Å [1 more C at 3.47 Å]", "Cr": "4 C at 2.02 Å, 4 Cr at 2.59 Å and 4 Sr at 3.20 Å", "C": "4 Cr at 2.02 Å and 4 Sr at 3.15 Å [CCr₄Sr₄ square antiprism]"}, "shortest_distances_of_other_pairs_Å": {"Sr–Sr": 3.66}, "lowest_mixture_of_other_formulas": [{"formula": "Sr2C3", "space_group": "C2/m", "share_of_atoms": 0.556, "formation_energy_eV_per_atom": -0.194, "structure_is_from": "our own calculations"}, {"formula": "Cr", "share_of_atoms": 0.333}, {"formula": "Sr", "share_of_atoms": 0.111}], "energy_above_that_mixture_meV_per_atom": 135}, "notes_on_the_results": {"notes": ["Through its 4 C, Sr shares edges with 4 Sr and 4 Cr, and corners with 4 Sr (Sr–C–Sr 111°) and 8 Cr. Through its 4 C, Cr shares edges with 4 Sr and 4 Cr, and corners with 8 Sr and 4 Cr (Cr–C–Cr 131°).", "The strongest bonds, judged by their lengths, form layers, and the shortest contact between those is Sr–Sr at 4.42 Å.", "The formation energy is relative to fcc Sr (ferromagnetic in r²SCAN+rVV10, unlike the real metal; the moments lower that metal by about 8 meV per Sr atom), antiferromagnetic bcc Cr and graphite.", "The Sr–Sr contact of 4.42 Å isn't counted as a bond, but is at most 5% longer than the bonds in Sr metal, so the crystal's bonding may well be three-dimensional after all."]}, "run_times": {"relaxation_and_ground_state": ["The learned potential PET-OMat, first guess at the structure, which DFT may not use (6 atoms): 6 s on 4 vCPUs (AMD EPYC).", "r²SCAN+rVV10 single point, 10 runs: from 8 s (6 atoms, 100 k-points, spin-polarised) to 45 s (6 atoms, 256 k-points, spin-polarised, light settings) on 4 vCPUs (Intel Xeon), summing to 3.0 min.", "r²SCAN+rVV10 single point, 9 runs (spin-polarised, light settings): from 5 s (12 atoms, 128 k-points) to 19 s (24 atoms, 98 k-points) on 16 vCPUs, summing to 96 s.", "r²SCAN+rVV10 relaxation, 7 runs (spin-polarised): from 10 s (6 atoms, 784 k-points, 5 steps) to 34 s (12 atoms, 168 k-points, 8 steps) on 16 vCPUs, summing to 2.8 min.", "r²SCAN+rVV10 single point with band energies (12 atoms, 392 k-points, bands at 124 k-points, spin-polarised): 21 s on 16 vCPUs (Intel Xeon).", "Together these used 88 vCPU-minutes."]}}